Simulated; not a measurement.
{"material": "amorphous SiO₂/largely crystalline HfO₂ with an oxide layer of 75% Ga and 25% Sm", "family": "dipole layers between amorphous silica and largely crystalline hafnia", "design": {"dopant": "Ga", "codopant": "Sm", "share": 25}, "added_cations_1e14_per_cm2": {"Ga": 5.44, "Sm": 1.81}, "method": "Learned potentials made this structure. NEP89 quenched the two films, and PET-MAD relaxed them, and then, with every mass set to 25 u, melted the middle of the stack at 5000 K, held it at 3200 K for 4.5 ps, cooled it to 1400 K in 9 ps and then to 100 K, and relaxed it. r²SCAN in our DFT code at 500 eV (PAW, Γ point, dipole correction) then relaxed it for up to 12 steps, towards 0.12 eV/Å. Atoms tagged 0 stayed where the potentials put them, and those tagged 2 moved as one body. The undoped stacks' and crystalline oxides' values were calculated beforehand in our DFT code, with the same PAW files. A threshold shift is the vacuum step of a blank, which is the same stack with a layer of HfO₂, less this stack's. The learned potential is poor for open 4f shells, so it melted Y in place of Sm, and only the DFT relaxation tells the two apart. There Sm is trivalent, with its 4f electrons held in the core, so their levels are left out of the gap.", "check_against_measurements": "This method missed its check: for six elements, differences between mean shifts were 0.32 V off, where 0.25 was allowed and predicting no change gives 0.44. That supports a large change's direction, and not its size. The other quantities are unchecked. No measured shift was compared for Ga. No measured shift was compared for Sm.", "limits": "There is no silicon channel, gate metal or fixed charge, and the layer was put at the interface by hand. The potentials have no explicit long-range electrostatics. PET-MAD's energies favour large dipoles more than r²SCAN's do, so it probably exaggerates differences between layers. The slab's free faces can set its gap. The melt's height is fixed by an assumed volume for each oxide, which the added thickness mostly repeats.", "note": "This is one small glass. Its step scatters from glass to glass by 0.6 to 1.2 V, depending on the layer, so only the mean of many is a prediction. A state's shares are as our DFT code divides it among the atoms, and another division would give other shares.", "caution": "Some of these results are doubtful; see the notes after them.", "zero_of_the_shifts": "The blank only adds HfO₂ to HfO₂, which should shift nothing, yet its vacuum step lies 0.26 ± 0.05 V from that of the stack with no layer, for an unknown cause. So the zero of these shifts is unsure by about that much, and those from the blank were mostly more negative than the measured ones. This layer's mean shift is negative from the blank and positive from the stack with no layer, so the calculation doesn't show which way it moves a threshold.", "threshold_shift_of_all_cells_V": {"mean": -0.118, "standard_error": 0.086, "cells": 127, "mean_from_the_stack_with_no_layer": 0.145}, "r2SCAN": {"vacuum_step_hafnia_less_silica_eV": -1.835, "slab_gap_eV": 4.195, "highest_filled_state_shares": {"O": 0.94, "Si": 0.03, "Hf": 0.0, "Ga": 0.0, "Sm": 0.02}, "lowest_empty_state_shares": {"O": 0.56, "Si": 0.04, "Hf": 0.12, "Ga": 0.25, "Sm": 0.03}, "threshold_shift_V": 0.418, "largest_force_left_eV_per_angstrom": 0.087, "dopants": {"Ga": {"effective_coordination_number": 4.2, "oxygen_bond_angstrom": 1.865, "share_of_its_oxygens_on_Si": 0.52, "share_of_its_oxygens_on_Hf": 0.48}, "Sm": {"effective_coordination_number": 5.51, "oxygen_bond_angstrom": 2.324, "share_of_its_oxygens_on_Si": 0.25, "share_of_its_oxygens_on_Hf": 0.67}}, "Si_O_Si_bridges": 40, "oxygens_on_one_Si": 16, "O_O_bonds": 0}, "structure_from_the_learned_potentials": {"cell_angstrom": [10.5, 10.5, 29.0], "elements": "O O O O O O Si O O O O O Si Si O O Si O O Si O O Si Si O O O Si O Si Si O O O O O Si O O O Si O O Si Si Si O Si Si Si Si Si O O Si Si O O O O O Si O O Si O O O O O O O Hf O Hf Hf O Hf Hf Hf O Hf O O O O O O O Hf Hf O Hf Hf O O O O Hf O O O Hf O O O O Hf O O O O O Hf O O O Hf Hf Hf O Hf O O O Hf Hf O O O O O O O O O O Hf Hf O O O Hf O Ga O O O O O O O Ga Ga O Ga Ga O Sm O O Ga Sm O", "tags": "11011101000011110100001111110101011001101010001011111001111110011000000121112121222212212121211121221121211211122111211112222122112212222121112211111111111111111111", "positions_angstrom": [[8.79, 4.394, 10.934], [2.834, 8.206, 15.41], [5.738, 10.232, 6.386], [4.858, 6.344, 11.476], [2.347, 5.747, 11.257], [4.597, 1.68, 10.551], [6.43, 6.566, 7.615], [10.468, 6.245, 11.894], [1.25, 0.537, 7.5], [0.655, 1.933, 5.379], [3.642, 8.702, 6.825], [6.142, 5.999, 9.136], [5.094, 2.573, 11.825], [5.264, 7.041, 10.064], [10.064, 1.294, 9.167], [6.749, 8.686, 12.865], [0.728, 7.141, 8.016], [2.251, 1.961, 9.498], [9.621, 7.134, 5.469], [8.644, 1.46, 8.354], [10.139, 5.967, 7.773], [3.02, 0.403, 5.707], [3.683, 5.422, 12.1], [9.288, 0.248, 11.956], [8.415, 7.866, 15.606], [8.873, 1.787, 11.599], [0.04, 6.325, 15.017], [1.472, 2.542, 15.267], [0.461, 9.756, 5.274], [7.366, 8.454, 11.426], [0.999, 1.764, 8.536], [4.092, 3.868, 12.04], [2.16, 6.698, 7.363], [0.916, 7.316, 9.612], [6.565, 3.155, 11.496], [4.944, 6.432, 6.9], [1.363, 0.512, 5.883], [7.816, 2.499, 9.288], [8.459, 9.641, 11.082], [7.773, 0.113, 8.128], [3.47, 0.883, 9.715], [8.379, 9.39, 5.957], [5.193, 1.68, 13.16], [7.14, 9.61, 7.014], [4.124, 10.233, 6.764], [3.674, 7.267, 7.536], [2.762, 10.355, 13.237], [10.28, 2.947, 6.364], [1.23, 6.933, 11.142], [9.943, 7.508, 16.012], [1.922, 9.882, 11.956], [8.025, 2.958, 10.837], [8.078, 6.992, 11.251], [0.056, 8.493, 7.42], [9.87, 8.713, 5.968], [1.824, 9.046, 16.313], [0.402, 0.025, 11.862], [1.716, 8.245, 11.958], [3.0, 2.432, 14.813], [9.995, 7.067, 17.615], [8.762, 0.071, 13.51], [9.252, 5.818, 6.417], [8.962, 2.128, 6.902], [6.113, 8.385, 10.37], [8.908, 5.746, 11.849], [9.746, 4.379, 5.773], [3.961, 7.389, 9.131], [6.796, 8.162, 7.678], [7.65, 5.815, 6.822], [4.055, 0.388, 8.258], [0.745, 3.134, 7.68], [2.783, 10.197, 10.585], [5.223, 6.638, 22.196], [8.75, 4.097, 20.043], [5.028, 0.394, 17.568], [8.874, 5.399, 18.476], [5.222, 2.754, 23.669], [7.208, 8.233, 19.538], [3.472, 4.05, 23.299], [1.969, 0.383, 18.546], [1.723, 2.755, 23.672], [6.974, 9.302, 23.297], [10.473, 0.272, 21.911], [6.972, 2.801, 21.715], [6.621, 9.765, 18.35], [5.225, 8.007, 23.667], [5.222, 10.447, 23.721], [1.67, 8.564, 17.91], [3.47, 2.8, 21.714], [0.174, 8.166, 19.498], [3.473, 9.301, 23.297], [8.939, 9.296, 19.221], [6.97, 4.051, 23.299], [10.232, 2.708, 19.447], [3.894, 9.806, 18.85], [10.492, 0.817, 18.387], [3.473, 0.273, 21.907], [6.478, 1.795, 17.853], [8.72, 6.637, 22.197], [10.476, 8.051, 21.71], [8.274, 0.398, 16.131], [8.538, 1.486, 20.078], [10.473, 9.298, 23.298], [1.758, 2.026, 19.928], [3.474, 5.523, 21.91], [1.682, 6.856, 20.032], [5.3, 1.649, 20.127], [1.722, 6.637, 22.195], [6.988, 4.453, 18.264], [7.074, 6.884, 18.056], [5.323, 4.2, 20.012], [8.723, 8.006, 23.668], [8.722, 10.448, 23.726], [7.011, 2.943, 19.654], [0.293, 4.565, 18.61], [1.592, 9.541, 20.074], [10.473, 2.798, 21.717], [4.093, 6.738, 15.726], [8.44, 0.546, 18.111], [3.744, 2.904, 19.698], [8.835, 6.858, 19.999], [5.224, 1.388, 22.196], [3.474, 8.05, 21.712], [1.722, 5.196, 23.722], [5.222, 5.197, 23.724], [5.249, 5.583, 18.507], [1.722, 1.387, 22.199], [8.724, 2.756, 23.672], [8.582, 2.93, 14.811], [3.595, 1.727, 18.079], [8.719, 5.196, 23.725], [6.971, 5.523, 21.909], [4.026, 7.098, 17.75], [6.976, 8.051, 21.711], [1.722, 8.005, 23.666], [6.975, 0.275, 21.909], [1.723, 10.446, 23.724], [3.275, 8.054, 19.496], [10.472, 4.051, 23.301], [5.808, 7.714, 15.415], [5.226, 7.115, 19.992], [8.427, 5.184, 16.274], [8.724, 1.388, 22.2], [10.47, 5.523, 21.911], [9.416, 4.606, 14.661], [2.346, 0.042, 16.556], [0.753, 3.906, 14.44], [3.314, 5.863, 13.692], [0.304, 8.858, 15.766], [5.561, 5.257, 16.35], [3.364, 4.548, 18.548], [8.458, 5.391, 13.354], [9.309, 1.236, 14.821], [1.82, 4.503, 17.549], [0.572, 1.297, 14.85], [3.875, 0.943, 14.201], [7.104, 6.604, 16.135], [8.791, 2.67, 17.872], [7.11, 3.3, 16.341], [1.326, 2.896, 16.847], [2.44, 5.51, 16.166], [1.654, 5.522, 14.511], [6.99, 9.525, 14.711], [5.103, 0.247, 15.564]]}, "structure_after_r2SCAN": {"cell_angstrom": [10.5, 10.5, 29.0], "elements": "O O O O O O Si O O O O O Si Si O O Si O O Si O O Si Si O O O Si O Si Si O O O O O Si O O O Si O O Si Si Si O Si Si Si Si Si O O Si Si O O O O O Si O O Si O O O O O O O Hf O Hf Hf O Hf Hf Hf O Hf O O O O O O O Hf Hf O Hf Hf O O O O Hf O O O Hf O O O O Hf O O O O O Hf O O O Hf Hf Hf O Hf O O O Hf Hf O O O O O O O O O O Hf Hf O O O Hf O Ga O O O O O O O Ga Ga O Ga Ga O Sm O O Ga Sm O", "tags": "11011101000011110100001111110101011001101010001011111001111110011000000121112121222212212121211121221121211211122111211112222122112212222121112211111111111111111111", "positions_angstrom": [[8.819, 4.339, 10.875], [2.687, 8.121, 15.235], [5.738, 10.232, 6.386], [4.856, 6.332, 11.462], [2.374, 5.68, 11.125], [4.597, 1.609, 10.578], [6.43, 6.566, 7.615], [10.521, 6.144, 11.881], [1.25, 0.537, 7.5], [0.655, 1.933, 5.379], [3.642, 8.702, 6.825], [6.142, 5.999, 9.136], [5.114, 2.517, 11.826], [5.261, 7.036, 10.053], [10.063, 1.297, 9.161], [6.876, 8.486, 12.756], [0.728, 7.141, 8.016], [2.248, 1.928, 9.513], [9.621, 7.134, 5.469], [8.644, 1.46, 8.354], [10.139, 5.967, 7.773], [3.02, 0.403, 5.707], [3.679, 5.371, 12.02], [9.313, 0.193, 11.857], [8.294, 7.823, 15.516], [8.928, 1.75, 11.551], [-0.076, 6.303, 14.868], [1.373, 2.544, 15.112], [0.461, 9.756, 5.274], [7.451, 8.389, 11.288], [0.999, 1.764, 8.536], [4.132, 3.831, 11.989], [2.16, 6.698, 7.363], [0.893, 7.321, 9.608], [6.601, 3.072, 11.526], [4.944, 6.432, 6.9], [1.363, 0.512, 5.883], [7.788, 2.474, 9.281], [8.484, 9.621, 10.95], [7.773, 0.113, 8.128], [3.466, 0.846, 9.713], [8.379, 9.39, 5.957], [5.181, 1.652, 13.191], [7.14, 9.61, 7.014], [4.124, 10.233, 6.764], [3.674, 7.267, 7.536], [2.754, 10.298, 13.184], [10.28, 2.947, 6.364], [1.255, 6.868, 11.1], [9.826, 7.462, 15.875], [1.93, 9.801, 11.904], [8.044, 2.91, 10.823], [8.211, 6.964, 11.02], [0.056, 8.493, 7.42], [9.87, 8.713, 5.968], [1.7, 8.985, 16.138], [0.419, -0.06, 11.78], [1.744, 8.162, 11.942], [2.908, 2.455, 14.675], [9.907, 6.976, 17.459], [8.751, -0.004, 13.388], [9.252, 5.818, 6.417], [8.962, 2.128, 6.902], [6.134, 8.368, 10.318], [8.936, 5.717, 11.738], [9.746, 4.379, 5.773], [3.961, 7.389, 9.131], [6.796, 8.162, 7.678], [7.65, 5.815, 6.822], [4.055, 0.388, 8.258], [0.745, 3.134, 7.68], [2.793, 10.124, 10.541], [5.122, 6.526, 22.022], [8.647, 4.015, 19.882], [4.97, 0.334, 17.538], [8.759, 5.292, 18.285], [5.121, 2.642, 23.495], [7.132, 8.124, 19.367], [3.371, 3.938, 23.125], [1.871, 0.29, 18.373], [1.622, 2.642, 23.498], [6.873, 9.189, 23.123], [10.372, 0.159, 21.737], [6.872, 2.688, 21.541], [6.568, 9.66, 18.188], [5.124, 7.894, 23.493], [5.121, 10.334, 23.547], [1.572, 8.492, 17.733], [3.37, 2.687, 21.54], [0.078, 8.058, 19.326], [3.372, 9.188, 23.123], [8.864, 9.194, 19.055], [6.869, 3.938, 23.125], [10.145, 2.642, 19.262], [3.788, 9.712, 18.71], [10.406, 0.735, 18.224], [3.372, 0.16, 21.733], [6.449, 1.703, 17.757], [8.62, 6.524, 22.023], [10.375, 7.938, 21.537], [8.189, 0.442, 15.979], [8.445, 1.397, 19.906], [10.372, 9.186, 23.124], [1.666, 1.925, 19.767], [3.373, 5.411, 21.736], [1.591, 6.748, 19.86], [5.18, 1.525, 19.938], [1.621, 6.524, 22.021], [6.879, 4.358, 18.086], [6.974, 6.794, 17.884], [5.225, 4.099, 19.846], [8.622, 7.893, 23.494], [8.621, 10.335, 23.552], [6.923, 2.874, 19.489], [0.194, 4.505, 18.47], [1.489, 9.432, 19.899], [10.373, 2.686, 21.543], [3.974, 6.676, 15.574], [8.373, 0.47, 17.965], [3.632, 2.819, 19.529], [8.721, 6.75, 19.829], [5.123, 1.275, 22.022], [3.373, 7.937, 21.538], [1.621, 5.084, 23.548], [5.121, 5.084, 23.55], [5.149, 5.492, 18.345], [1.622, 1.274, 22.025], [8.623, 2.643, 23.498], [8.506, 2.897, 14.583], [3.495, 1.66, 17.907], [8.618, 5.084, 23.551], [6.87, 5.41, 21.735], [3.919, 7.01, 17.596], [6.875, 7.939, 21.538], [1.621, 7.892, 23.492], [6.874, 0.162, 21.735], [1.623, 10.333, 23.55], [3.17, 7.951, 19.329], [10.371, 3.938, 23.127], [5.684, 7.649, 15.272], [5.132, 7.006, 19.831], [8.301, 5.111, 16.095], [8.624, 1.275, 22.026], [10.369, 5.41, 21.737], [9.313, 4.581, 14.505], [2.213, -0.018, 16.381], [0.658, 3.894, 14.287], [3.228, 5.8, 13.586], [0.165, 8.825, 15.628], [5.428, 5.185, 16.189], [3.26, 4.473, 18.397], [8.376, 5.428, 13.218], [9.253, 1.218, 14.658], [1.713, 4.464, 17.404], [0.513, 1.286, 14.663], [3.777, 0.931, 14.173], [6.987, 6.533, 15.963], [8.739, 2.624, 17.714], [6.91, 3.172, 16.08], [1.207, 2.862, 16.696], [2.311, 5.471, 16.024], [1.536, 5.518, 14.361], [6.869, 9.522, 14.576], [4.984, 0.258, 15.54]]}, "notes_on_the_results": {"known_limit": "Where our DFT code holds a lanthanide's 4f shell in the core, it uses pslibrary's PAW files with an added f projector. That projector was set by agreement with VASP, so a repeat in VASP isn't wholly independent. "}, "run_times": ["melt and quench of 2 cells with the learned potential PET-MAD, 64 runs (164 atoms): 2,119 to 5,181 s each on 4 vCPUs (AMD EPYC, Intel Xeon).", "r²SCAN relaxation in our DFT code, 128 runs (164 atoms): 123 to 855 s each on 16 vCPUs (AMD EPYC, Intel Xeon).", "HSE06 single point in our DFT code, 4 runs (164 atoms): 440 to 937 s each on 16 vCPUs (AMD EPYC, Intel Xeon)."]}